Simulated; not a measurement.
{"formula": "Sc3RuRh2Ge3", "space_group": "Amm2", "property": "optical response and colour of a metal", "method": {"name": "r²SCAN", "program": "dft", "known_error": "In our tests on 21 metals, its reflectance near 633 nm missed the measured one by 4 percentage points in the median, but by 19 to 28 in copper, TiN and AuAl₂, and in an earlier test by 38 in VN."}, "notes": ["The spectrum is that of independent particles, without local fields or spin–orbit coupling. The free electrons' damping isn't calculated, but taken as 0.1 eV. The transitions between bands are smeared by 0.1 eV, and their lifetimes, which would smooth peaks and dips, are left out.", "A reflectance is a flat surface's at normal incidence, and the colour is that of its mirror reflection in daylight. They and ε are means over polarisations. The film is free-standing and has that mean ε, and the sunlight is AM1.5G. The sphere is far smaller than the wavelength, and a value for a range is a mean over photon energy. The dip is the lowest clear local minimum from 390 to 750 nm, and its place is only rough.", "The lowest plasmon is taken as the first energy at which ε₁ rises through zero with an ε₂ under 2, or under 5 if that zero is sharp. The strongest peak of energy loss can lie far higher. Over 8 eV ε₁ often grazes zero, so the plasmon can be many eV wide, and another zero could have counted. Its energy hasn't been tested against measurement."], "caution": "Some of these results are doubtful; see the notes after them.", "values": {"unscreened_plasma_energy_of_free_electrons_eV": 4.38, "least_unscreened_plasma_energy_over_polarisations_eV": 1.49, "polarisation_of_plasmon_and_onset": "along a", "lowest_plasmon_eV": 17.71, "interband_onset_eV": null, "reflectance_percent": {"450 nm": 49, "550 nm": 44, "633 nm": 46, "650 nm": 48}, "permittivity_at_633_nm": {"ε1": 5.3, "ε2": 13}, "dip_in_reflectance": {"wavelength_nm": 520, "reflectance_percent": 44}, "interband_ε2": {"0.5 eV": 9.8, "0.75 eV": 17, "1 eV": 23, "1.25 eV": 25, "1.5 eV": 19, "2 eV": 13, "3 eV": 19, "5 eV": 8.2}, "colour_CIELAB": {"L*": 72, "a*": 3, "b*": -4, "C*": 5}, "sunlight_absorbed_by_an_opaque_piece_percent": 44, "daylight_through_a_10_nm_film_percent": 28, "width_of_hyperbolic_range_eV": 0.73, "absorption_of_a_small_sphere_in_water_um2_per_um3": {"400 to 700 nm": 14, "700 to 1350 nm": 4.8}, "mean_interband_ε2_from_800_to_2500_nm": 20}, "structure": {"cell": {"a": 3.73, "b": 11.643, "c": 6.771}, "sites": [["Sc", "2a", 0, 0, 0], ["Sc", "4d", 0, 0.2057, 0.3757], ["Ru", "2b", 0.5, 0, 0.341], ["Rh", "4e", 0.5, 0.123, 0.7075], ["Ge", "2a", 0, 0, 0.5847], ["Ge", "4e", 0.5, 0.1667, 0.084]], "relaxed_in": "r²SCAN", "starting_structure": "a calculated one from the Open Quantum Materials Database"}, "ground_state": {"method": "r²SCAN", "program": "dft", "energy_above_hull_meV_per_atom": 3, "magnetic_order": "none"}, "notes_on_the_results": {"notes": ["The free electrons' plasma energy is 4.38 eV (7.3 along a, 1.5 along b and 1.7 along c). The plasmon is given for light polarised along a, where the crystal conducts best. That polarisation's ε₁ first rises through zero at 2.12 eV, but with an ε₂ of 7.5 that is too damped to count as a plasmon. The lowest zero that is sharp, or has little loss, is the plasmon at 17.71 eV.", "Up to 8 eV, the mean ε₂ of the transitions between bands has local peaks of 26 at 1.2 eV and 21 at 2.8 eV. For light polarised along a, the ε₂ of the transitions between bands is already over 1 at 0.3 eV, the lowest energy that is looked at, so no onset is given. A clear window, in which it stays under 1 just above the plasmon, is looked for only where the plasmon lies under 5 eV.", "At 633 nm, by axis, ε is −2.8 + 6.7i along a, 9.4 + 15i along b and 9.3 + 19i along c. Depending on the polarisation, it reflects 47% along a, 43% along b and 48% along c, a contrast of 5 points.", "Between 0.5 and 5 eV, a small sphere of it in water absorbs with its most prominent peak at 1.95 eV, where its cross-section for each volume is 16 μm² per μm³ and ε is −2.9 + 6.7i for the polarisation that absorbs most. By 5 eV that cross-section has risen further, to 60. The sphere's plasmon needs ε₁ near −3.5 and a small ε₂.", "From 0.35 eV to 1.08 eV the crystal is hyperbolic: ε₁ is negative for one polarisation and positive for another, and in both larger in size than ε₂. The loss matters least at 0.60 eV, where ε is −125 + 33i along a, 36 + 19i along b and 29 + 8.3i along c. Its lower end is set by the positive ε₁, and just beyond it ε is 20 + 21i along b. Its upper end is set by the positive ε₁, and just beyond it ε is 30 + 30i along c.", "Its free electrons move almost only along one direction. Such a metal often opens a gap by a Peierls distortion, which needs a larger cell or less symmetry than the relaxation allows."]}, "run_times": {"this_property": ["r²SCAN single point with independent-particle optics (9 atoms, 384 k-points, 75 empty bands, k·p interpolation between the k-points): 96 min on 4 vCPUs (AMD EPYC)."]}}